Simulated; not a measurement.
{"formula": "DyBiBr6", "space_group": "C2", "property": "effective masses", "method": {"name": "r²SCAN+rVV10 without spin–orbit coupling or phonons, as the bare bands' conductivity masses, averaged over each edge's carriers at 300 K", "program": "Our DFT code and BoltzTraP2 26.3.1", "known_error": "Without spin–orbit coupling, masses in compounds of Tl, Pb, Bi, Po or At can be far off, and in our tests on two lead chalcogenides were about four times the measured ones or more."}, "notes": ["The layers lie in the ab plane.", "A carrier's mass is the harmonic mean over directions.", "The distance to the next band is the least at one k-point, among the states within 0.1 eV of the edge.", "Spin–orbit coupling on its heavy atoms can change the masses markedly.", "Real 4f levels, which are left out, can lie within the gap, and then take the place of a band edge.", "Coordinates of k are in the reciprocal axes of the conventional cell.", "The remaining notes are on the crystal's structure and ground state.", "Dy is calculated as trivalent, with its 4f electrons held in the core, so their moment and levels are left out. Its PAW file is pslibrary's, regenerated with an added f projector that was set by agreement with VASP.", "Without spin–orbit coupling, the gap in r²SCAN+rVV10 of a compound of Pb, Bi or Po can be far wider than the real one, as it is in PbTe and Bi₂Te₃.", "With spin–orbit coupling a gap in r²SCAN+rVV10 is usually too narrow, so it needn't be nearer the real one than the gap without.", "The ground state's values with spin–orbit coupling are our DFT code's without it, plus the changes that VASP finds in r²SCAN, since our DFT code can't add it with our PAW files that hold 4f electrons in the core."], "caution": "Some of these results are doubtful; see the notes after them.", "structure": {"cell": {"a": 7.112, "b": 12.305, "c": 6.774, "beta": 110.33}, "sites": [["Dy", "2a", 0, 0, 0], ["Bi", "2a", 0, 0.6673, 0], ["Br", "4c", 0.2403, 0.0029, 0.7498], ["Br", "4c", 0.2372, 0.8377, 0.2567], ["Br", "4c", 0.2511, 0.6598, 0.7482]], "relaxed_in": "r²SCAN+rVV10", "starting_structure": "a calculated one from the Open Quantum Materials Database"}, "values": {"electron_mass_mₑ": 2.2, "electron_masses_by_direction_mₑ": {"at 2° from [101]": 1.1, "along b": 3.1, "at 5° from [10−1]": 4.9}, "electron_mass_within_layers_mₑ": 2.5, "electron_density_of_states_mass_mₑ": 5.3, "effective_density_of_conduction_states_at_300_K_per_cm3": 3e+20, "conduction_bottom_at": "zone-boundary point k = (0.5, 0.5, −0.5)", "distance_to_the_next_conduction_band_eV": 0.04, "hole_mass_mₑ": 2.0, "hole_masses_by_direction_mₑ": {"at 4° from the normal to the bc plane": 1.3, "at 4° from c": 2.4, "along b": 2.9}, "hole_mass_within_layers_mₑ": 1.9, "hole_density_of_states_mass_mₑ": 4.7, "effective_density_of_valence_states_at_300_K_per_cm3": 2.6e+20, "valence_top_at": "near k = (0.2, 0.19, 0.22)", "distance_to_the_next_valence_band_eV": 0.19}, "ground_state": {"method": "r²SCAN+rVV10", "program": "our DFT code", "energy_above_hull_meV_per_atom": 1, "magnetic_order_without_4f_moments": "none"}, "notes_on_the_results": {"notes": ["HSE06 puts the valence top near k = (0.21, 0, 0.24), so the holes' masses may differ from these.", "The remaining notes are on the crystal's structure and ground state.", "The ground state's band edges weren't searched for again with spin–orbit coupling, so its gap with that may be too wide."]}, "run_times": {"this_property": ["Our DFT code, r²SCAN+rVV10 single point with band energies, 5 runs (8 atoms, 36 k-points): from 13 s (bands at 64 k-points) to 27 s (bands at 320 k-points) on 16 vCPUs (Intel Xeon), summing to 91 s.", "Our DFT code, r²SCAN+rVV10 single point with band energies (8 atoms, 36 k-points, bands at 1 k-point): 13 s on 4 vCPUs (Intel Xeon).", "BoltzTraP2, band interpolation and Boltzmann transport (8 atoms, 5 bands, 591 irreducible k-points): 5 s on 4 vCPUs (Intel Xeon).", "Together these used 25 vCPU-minutes."]}}